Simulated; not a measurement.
{"formula": "NdCuS2", "space_group": "P2_1/c", "property": "band gap under pressure", "method": {"name": "r²SCAN, from cells of slightly less and more volume with the shape and atoms relaxed, at 0 K", "program": "our DFT code", "known_error": "In our tests of r²SCAN on nine mostly stiff crystals without moments, the gap's dE/d ln V was on average 1.0 eV from the measured one and its dE/dP 7 meV per GPa, though a soft crystal's error per GPa can be many times that; none of those tests used our PAW files with 4f in the core."}, "notes": ["With 4f held in the core, the band edges are those of the other electrons, and the real crystal may have a 4f level between them.", "The remaining notes are on the crystal's structure and ground state.", "Nd is calculated as trivalent, with its 4f electrons held in the core, so their moment and levels are left out. Its PAW file is pslibrary's, regenerated with an added f projector that was set by agreement with VASP.", "r²SCAN puts Cu's and Ag's filled d levels too high, so such a compound's gap is typically 0.6 to 1.1 eV too narrow, and can close."], "caution": "Some of these results are doubtful; see the notes after them.", "structure": {"cell": {"a": 6.522, "b": 7.19, "c": 6.863, "beta": 97.74}, "sites": [["Nd", "4e", 0.191, 0.0514, 0.3013], ["Cu", "4e", 0.4232, 0.6594, 0.4465], ["S", "4e", 0.0861, 0.7256, 0.4983], ["S", "4e", 0.4128, 0.1154, 0.7239]], "relaxed_in": "r²SCAN", "starting_structure": "a measured one from the Crystallography Open Database"}, "values": {"gap_slope_with_pressure_meV_per_GPa": 3.9, "gap_slope_with_log_volume_eV": -0.31, "least_direct_gap_slope_with_log_volume_eV": -0.31, "hydrostatic_bulk_modulus_GPa": 79.8}, "ground_state": {"method": "r²SCAN", "program": "our DFT code", "energy_above_hull_meV_per_atom": 0, "band_gap_eV": 1.38, "magnetic_order_without_4f_moments": "none"}, "notes_on_the_results": {"notes": ["With 2% less and more volume (steps of 0.02 in ln V), and the shape and atoms relaxed, the pressure changes by +1.67 and −1.52 GPa, which is a bulk modulus of 79.8 GPa. Each 1% of volume changes a by 0.43%, b by 0.23% and c by 0.34%, and the angles too.", "The r²SCAN gap changes by +3 meV when squeezed and by −9 meV when stretched, so dE/d ln V is −0.31 eV and dE/dP is 3.9 meV per GPa. The two sides differ, so that slope is rough.", "The gap stays direct, so the least direct gap has nearly the same slope.", "A slope of under 1 eV in the volume is within the method's error, so even its sign is unsure.", "The remaining notes are on the crystal's structure and ground state.", "Learned potentials relaxed some other structures of this formula and put them higher, and DFT didn't calculate them, so one may still be lower."]}, "run_times": {"this_property": ["Our DFT code, r²SCAN relaxation in a fixed cell, 9 runs (16 atoms, 126 k-points): from 16 s (1 step) to 40 s (5 steps) on 16 vCPUs (AMD EPYC), summing to 3.9 min.", "Our DFT code, r²SCAN single point with band energies, 3 runs (16 atoms, 36 k-points): from 9 s (bands at 54 k-points) to 11 s (bands at 49 k-points) on 16 vCPUs (AMD EPYC), summing to 30 s.", "Together these used 71 vCPU-minutes."]}}